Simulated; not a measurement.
{"formula": "CoSc2TiO6", "space_group": "R3", "property": "effective masses", "method": {"name": "r²SCAN+U without spin–orbit coupling or phonons, as the bare bands' conductivity masses, averaged over each edge's carriers at 300 K", "program": "The DFT code and BoltzTraP2 26.3.1"}, "notes": ["A carrier's mass is the harmonic mean over directions.", "The distance to the next band is the least at one k-point, among the states within 0.1 eV of the edge.", "The moments are held in their order, which a real crystal may have lost at 300 K. Another order, even of nearly the same energy, can halve or double a heavy mass.", "These masses can depend strongly on the U, and with the same U two codes differed by a quarter in one of our tests. Real carriers in such a crystal may hop as small polarons, which are left out.", "The remaining notes are on the crystal's structure and ground state.", "In our tests on oxides, the gap in r²SCAN with a U missed measured ones by 0.5 eV on average, and was about as often too wide as too narrow.", "r²SCAN+U can choose the wrong magnetic order, or give one to a crystal that really has none."], "caution": "Some of these results are doubtful; see the notes after them.", "values": {"electron_mass_mₑ": 6.9, "electron_masses_by_direction_mₑ": {"in the ab plane": 5.0, "along c": 25}, "electron_density_of_states_mass_mₑ": 15, "effective_density_of_conduction_states_at_300_K_per_cm3": 1.5e+21, "distance_to_the_next_conduction_band_of_its_spin_eV": 0.07, "hole_mass_mₑ": 21, "hole_masses_by_direction_mₑ": {"in the ab plane": 18, "along c": 28}, "hole_density_of_states_mass_mₑ": 25, "effective_density_of_valence_states_at_300_K_per_cm3": 3.1e+21, "distance_to_the_next_valence_band_of_its_spin_eV": 0.0}, "structure": {"cell": {"a": 5.218, "c": 14.017}, "sites": [["Co", "3a", 0, 0, 0], ["Sc", "3a", 0, 0, 0.2162], ["Sc", "3a", 0, 0, 0.7144], ["Ti", "3a", 0, 0, 0.5065], ["O", "9b", 0.0029, 0.7104, 0.6072], ["O", "9b", 0.0066, 0.3671, 0.7787]], "relaxed_in": "r²SCAN+U (U = 2.3 eV on Co and 1.4 eV on Ti)", "starting_structure": "a calculated one from the Alexandria database"}, "ground_state": {"method": "r²SCAN+U", "program": "dft", "energy_above_hull_meV_per_atom": 22, "magnetic_order": "antiferromagnetic"}, "notes_on_the_results": {"notes": ["The magnetic cell is twice as large as the crystal's primitive cell. That folds the bands, so the next band can be the same one, brought from another wavevector."], "on_the_method": {"known_error": "We have no test on magnets or on bands as narrow as its electrons' and holes', whose masses depend strongly on the functional and the U, and whose real carriers often hop as small polarons."}}, "run_times": {"this_property": ["r²SCAN+U single point with band energies, 5 runs (20 atoms, 196 k-points, spin-polarised): from 13 s (bands at 2 k-points) to 1.8 min (bands at 320 k-points) on 16 vCPUs (AMD EPYC), summing to 5.1 min.", "BoltzTraP2, band interpolation and Boltzmann transport (20 atoms, 18 bands, 303 irreducible k-points): 12 s on 4 vCPUs (AMD EPYC).", "Together these used 83 vCPU-minutes."]}}